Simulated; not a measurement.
{"material": "amorphous Lu₂Ti₂O₇ on GaN", "family": "amorphous insulators on GaN and silicon carbide", "design": {"channel": "GaN", "host": "Lu", "guest": "Ti", "share": 0.5, "nitrogen": 0}, "what": "one periodic stack of amorphous Lu₂Ti₂O₇ and GaN(0001), with two interfaces", "formula": "Ga120Lu20Ti20H18N120O79", "method": "Quenched from the melt with the learned potential PET-MAD, and partly relaxed in r²SCAN with the channel's inner planes held. The barriers use this stack's line-up, HSE06 edges for the channel, and dielectric-dependent PBE0 edges for the vibrating glass. The channel is two mirrored halves, whose backs are capped with hydrogen and face each other across a gap.", "check_against_measurements": {"summary": "Barriers for holes were compared with 18 photoemission values from three groups, mostly of simple oxides on GaN. A change of insulator within one group's values was 0.63 eV off, against 1.03 eV for predicting no change, but among the metal oxides alone it was hardly better than predicting no change. Barriers for electrons failed the same check (1.6 eV off, no better than no change), and oxynitrides, the interface's own dipole and the other properties are unchecked.", "properties": {"barrier for holes": {"bar": "missed, with an error in a change of 0.63 eV, where 0.5 was allowed and predicting no change gives 1.03", "least_change_taken_as_resolved": "0.65 eV"}}, "failed": {"barrier for electrons": "an error in a change of 1.63 eV, against a bar of 0.50 and 1.60 for predicting no change"}}, "known_limit": "Against 12 measured cases on GaN and SiC, ten of this method's conduction edges were within about 0.8 eV, as often high as low. MgO's was about 3 eV too low, and that of an oxide of Al and Ti 1.5 eV too high. So a change in the barrier for electrons between insulators was no better than predicting none.", "caveats": ["By our own rule, a cell is partly crystallised if its cations' strongest Bragg peak is over half a perfect crystal's. Glassy ones have 0.15 to 0.4 of it, and some lie between.", "The hybrid's gaps of these glasses can miss those of real films by about 2 eV either way. Silica's is 9.9 eV against a measured 8.9 (Afanas'ev and Stesmans, 2000), and MgO's barriers on GaN are 2.3 eV for holes and 0.1 for electrons, against a measured 1.2 and 2.8 (Supardan and colleagues, 2019)."], "against_photoemission": "This very pair wasn't compared. In the check's TiO₂ on GaN, the insulator's conduction edge over the channel's valence edge is 0.53 eV above one group's measured value, and the barrier for holes is 0.34 eV above one group's measured value. This design may miss by another amount.", "quench_ps": 14.4, "partly_crystallised": false, "strongest_bragg_peak_of_the_cations": 0.396, "barriers_ev": {"electrons": 0.926, "holes": 1.065}, "r2scan_gap_at_one_k_point_ev": 1.97, "largest_force_left_ev_angstrom": 0.087, "structure_from_learned_potential": {"lattice_angstrom": [[9.567, 5.524, 0.0], [-9.567, 5.524, 0.0], [0.0, 0.0, 45.674]], "sites_fractional": [["Ga", 0.0004, 0.4967, 0.6115], ["Ga", 0.1651, 0.8329, 0.6144], ["Ga", 0.9999, 0.0019, 0.6145], ["Ga", 0.1659, 0.3351, 0.6148], ["Ga", 0.3388, 0.6685, 0.612], ["Ga", 0.3347, 0.1665, 0.6115], ["Ga", 0.4981, 0.4953, 0.614], ["Ga", 0.6648, 0.8327, 0.6159], ["Ga", 0.4992, 0.9948, 0.6148], ["Ga", 0.6655, 0.33, 0.6144], ["Ga", 0.8342, 0.664, 0.6155], ["Ga", 0.8311, 0.1639, 0.6136], ["N", 0.169, 0.669, 0.6001], ["N", 0.3341, 0.9976, 0.6004], ["N", 0.1673, 0.1681, 0.6001], ["N", 0.3344, 0.4981, 0.5999], ["N", 0.5039, 0.8346, 0.5991], ["N", 0.5014, 0.3321, 0.5996], ["N", 0.6661, 0.665, 0.6017], ["N", 0.832, 0.9959, 0.6007], ["N", 0.6633, 0.1636, 0.6004], ["N", 0.831, 0.4973, 0.6002], ["N", 0.9979, 0.8328, 0.6009], ["N", 0.998, 0.3287, 0.5989], ["Ga", 0.1672, 0.6675, 0.5572], ["Ga", 0.3338, 0.9991, 0.5574], ["Ga", 0.1662, 0.167, 0.5573], ["Ga", 0.3334, 0.4992, 0.5572], ["Ga", 0.5014, 0.8341, 0.557], ["Ga", 0.5009, 0.3337, 0.557], ["Ga", 0.6669, 0.667, 0.5583], ["Ga", 0.8329, 0.999, 0.5578], ["Ga", 0.6662, 0.1663, 0.5576], ["Ga", 0.8325, 0.4998, 0.5574], ["Ga", 0.9994, 0.8331, 0.5578], ["Ga", 0.9998, 0.3322, 0.5569], ["N", 0.0, 0.5, 0.5434], ["N", 0.1667, 0.8333, 0.5434], ["N", 0.0, 0.0, 0.5434], ["N", 0.1667, 0.3333, 0.5434], ["N", 0.3333, 0.6667, 0.5434], ["N", 0.3333, 0.1667, 0.5434], ["N", 0.5, 0.5, 0.5434], ["N", 0.6667, 0.8333, 0.5434], ["N", 0.5, 0.0, 0.5434], ["N", 0.6667, 0.3333, 0.5434], ["N", 0.8333, 0.6667, 0.5434], ["N", 0.8333, 0.1667, 0.5434], ["Ga", 0.0, 0.5, 0.5006], ["Ga", 0.1667, 0.8333, 0.5006], ["Ga", 0.0, 0.0, 0.5006], ["Ga", 0.1667, 0.3333, 0.5006], ["Ga", 0.3333, 0.6667, 0.5006], ["Ga", 0.3333, 0.1667, 0.5006], ["Ga", 0.5, 0.5, 0.5006], ["Ga", 0.6667, 0.8333, 0.5006], ["Ga", 0.5, 0.0, 0.5006], ["Ga", 0.6667, 0.3333, 0.5006], ["Ga", 0.8333, 0.6667, 0.5006], ["Ga", 0.8333, 0.1667, 0.5006], ["N", 0.1667, 0.6667, 0.4866], ["N", 0.3333, 1.0, 0.4866], ["N", 0.1667, 0.1667, 0.4866], ["N", 0.3333, 0.5, 0.4866], ["N", 0.5, 0.8333, 0.4866], ["N", 0.5, 0.3333, 0.4866], ["N", 0.6667, 0.6667, 0.4866], ["N", 0.8333, 1.0, 0.4866], ["N", 0.6667, 0.1667, 0.4866], ["N", 0.8333, 0.5, 0.4866], ["N", 0.0, 0.8333, 0.4866], ["N", 1.0, 0.3333, 0.4866], ["Ga", 0.1667, 0.6667, 0.4437], ["Ga", 0.3333, 1.0, 0.4437], ["Ga", 0.1667, 0.1667, 0.4437], ["Ga", 0.3333, 0.5, 0.4437], ["Ga", 0.5, 0.8333, 0.4437], ["Ga", 0.5, 0.3333, 0.4437], ["Ga", 0.6667, 0.6667, 0.4437], ["Ga", 0.8333, 1.0, 0.4437], ["Ga", 0.6667, 0.1667, 0.4437], ["Ga", 0.8333, 0.5, 0.4437], ["Ga", 0.0, 0.8333, 0.4437], ["Ga", 1.0, 0.3333, 0.4437], ["N", 0.0, 0.5, 0.4297], ["N", 0.1667, 0.8333, 0.4297], ["N", 0.0, 0.0, 0.4297], ["N", 0.1667, 0.3333, 0.4297], ["N", 0.3333, 0.6667, 0.4297], ["N", 0.3333, 0.1667, 0.4297], ["N", 0.5, 0.5, 0.4297], ["N", 0.6667, 0.8333, 0.4297], ["N", 0.5, 0.0, 0.4297], ["N", 0.6667, 0.3333, 0.4297], ["N", 0.8333, 0.6667, 0.4297], ["N", 0.8333, 0.1667, 0.4297], ["Ga", 0.0, 0.5, 0.3868], ["Ga", 0.1667, 0.8333, 0.3868], ["Ga", 0.0, 0.0, 0.3868], ["Ga", 0.1667, 0.3333, 0.3868], ["Ga", 0.3333, 0.6667, 0.3868], ["Ga", 0.3333, 0.1667, 0.3868], ["Ga", 0.5, 0.5, 0.3868], ["Ga", 0.6667, 0.8333, 0.3868], ["Ga", 0.5, 0.0, 0.3868], ["Ga", 0.6667, 0.3333, 0.3868], ["Ga", 0.8333, 0.6667, 0.3868], ["Ga", 0.8333, 0.1667, 0.3868], ["N", 0.1667, 0.6667, 0.3728], ["N", 0.3333, 1.0, 0.3728], ["N", 0.1667, 0.1667, 0.3728], ["N", 0.3333, 0.5, 0.3728], ["N", 0.5, 0.8333, 0.3728], ["N", 0.5, 0.3333, 0.3728], ["N", 0.6667, 0.6667, 0.3728], ["N", 0.8333, 1.0, 0.3728], ["N", 0.6667, 0.1667, 0.3728], ["N", 0.8333, 0.5, 0.3728], ["N", 0.0, 0.8333, 0.3728], ["N", 1.0, 0.3333, 0.3728], ["H", 0.3333, 1.0, 0.3505], ["H", 0.1667, 0.1667, 0.3505], ["H", 0.3333, 0.5, 0.3505], ["H", 0.5, 0.8333, 0.3505], ["H", 0.6667, 0.6667, 0.3505], ["H", 0.6667, 0.1667, 0.3505], ["H", 0.8333, 0.5, 0.3505], ["H", 0.0, 0.8333, 0.3505], ["H", 1.0, 0.3333, 0.3505], ["Ga", 0.9986, 0.5019, 0.0004], ["Ga", 0.1654, 0.8348, 0.0012], ["Ga", 0.0026, 0.0032, 0.0001], ["Ga", 0.1666, 0.3369, 0.0004], ["Ga", 0.3268, 0.6661, 0.0015], ["Ga", 0.3376, 0.1731, 0.9998], ["Ga", 0.5014, 0.5033, 0.001], ["Ga", 0.6664, 0.8346, 0.0012], ["Ga", 0.4992, 0.0006, 0.9986], ["Ga", 0.664, 0.3343, 0.9994], ["Ga", 0.8339, 0.6712, 0.9997], ["Ga", 0.8338, 0.1714, 0.9993], ["N", 0.1625, 0.667, 0.0156], ["N", 0.334, 0.0036, 0.0131], ["N", 0.1693, 0.1711, 0.0139], ["N", 0.3332, 0.5018, 0.0139], ["N", 0.4969, 0.8332, 0.0141], ["N", 0.5015, 0.3369, 0.015], ["N", 0.6676, 0.6689, 0.0145], ["N", 0.8347, 0.0049, 0.0136], ["N", 0.6663, 0.1681, 0.0133], ["N", 0.8311, 0.5017, 0.013], ["N", 0.9996, 0.8364, 0.0144], ["N", 0.9992, 0.3352, 0.0142], ["Ga", 0.166, 0.6665, 0.0575], ["Ga", 0.334, 0.0008, 0.0564], ["Ga", 0.1673, 0.1672, 0.0566], ["Ga", 0.3334, 0.5001, 0.0569], ["Ga", 0.4996, 0.8337, 0.0567], ["Ga", 0.5004, 0.3335, 0.0571], ["Ga", 0.6671, 0.6669, 0.057], ["Ga", 0.8339, 0.0011, 0.0565], ["Ga", 0.6667, 0.1667, 0.0563], ["Ga", 0.8329, 0.5001, 0.0563], ["Ga", 0.9998, 0.8337, 0.0569], ["Ga", 0.9997, 0.3333, 0.0568], ["N", 0.0, 0.5, 0.0709], ["N", 0.1667, 0.8333, 0.0709], ["N", 0.0, 0.0, 0.0709], ["N", 0.1667, 0.3333, 0.0709], ["N", 0.3333, 0.6667, 0.0709], ["N", 0.3333, 0.1667, 0.0709], ["N", 0.5, 0.5, 0.0709], ["N", 0.6667, 0.8333, 0.0709], ["N", 0.5, 0.0, 0.0709], ["N", 0.6667, 0.3333, 0.0709], ["N", 0.8333, 0.6667, 0.0709], ["N", 0.8333, 0.1667, 0.0709], ["Ga", 0.0, 0.5, 0.1137], ["Ga", 0.1667, 0.8333, 0.1137], ["Ga", 0.0, 0.0, 0.1137], ["Ga", 0.1667, 0.3333, 0.1137], ["Ga", 0.3333, 0.6667, 0.1137], ["Ga", 0.3333, 0.1667, 0.1137], ["Ga", 0.5, 0.5, 0.1137], ["Ga", 0.6667, 0.8333, 0.1137], ["Ga", 0.5, 0.0, 0.1137], ["Ga", 0.6667, 0.3333, 0.1137], ["Ga", 0.8333, 0.6667, 0.1137], ["Ga", 0.8333, 0.1667, 0.1137], ["N", 0.1667, 0.6667, 0.1277], ["N", 0.3333, 1.0, 0.1277], ["N", 0.1667, 0.1667, 0.1277], ["N", 0.3333, 0.5, 0.1277], ["N", 0.5, 0.8333, 0.1277], ["N", 0.5, 0.3333, 0.1277], ["N", 0.6667, 0.6667, 0.1277], ["N", 0.8333, 1.0, 0.1277], ["N", 0.6667, 0.1667, 0.1277], ["N", 0.8333, 0.5, 0.1277], ["N", 0.0, 0.8333, 0.1277], ["N", 1.0, 0.3333, 0.1277], ["Ga", 0.1667, 0.6667, 0.1706], ["Ga", 0.3333, 1.0, 0.1706], ["Ga", 0.1667, 0.1667, 0.1706], ["Ga", 0.3333, 0.5, 0.1706], ["Ga", 0.5, 0.8333, 0.1706], ["Ga", 0.5, 0.3333, 0.1706], ["Ga", 0.6667, 0.6667, 0.1706], ["Ga", 0.8333, 1.0, 0.1706], ["Ga", 0.6667, 0.1667, 0.1706], ["Ga", 0.8333, 0.5, 0.1706], ["Ga", 0.0, 0.8333, 0.1706], ["Ga", 1.0, 0.3333, 0.1706], ["N", 0.0, 0.5, 0.1846], ["N", 0.1667, 0.8333, 0.1846], ["N", 0.0, 0.0, 0.1846], ["N", 0.1667, 0.3333, 0.1846], ["N", 0.3333, 0.6667, 0.1846], ["N", 0.3333, 0.1667, 0.1846], ["N", 0.5, 0.5, 0.1846], ["N", 0.6667, 0.8333, 0.1846], ["N", 0.5, 0.0, 0.1846], ["N", 0.6667, 0.3333, 0.1846], ["N", 0.8333, 0.6667, 0.1846], ["N", 0.8333, 0.1667, 0.1846], ["Ga", 0.0, 0.5, 0.2275], ["Ga", 0.1667, 0.8333, 0.2275], ["Ga", 0.0, 0.0, 0.2275], ["Ga", 0.1667, 0.3333, 0.2275], ["Ga", 0.3333, 0.6667, 0.2275], ["Ga", 0.3333, 0.1667, 0.2275], ["Ga", 0.5, 0.5, 0.2275], ["Ga", 0.6667, 0.8333, 0.2275], ["Ga", 0.5, 0.0, 0.2275], ["Ga", 0.6667, 0.3333, 0.2275], ["Ga", 0.8333, 0.6667, 0.2275], ["Ga", 0.8333, 0.1667, 0.2275], ["N", 0.1667, 0.6667, 0.2415], ["N", 0.3333, 1.0, 0.2415], ["N", 0.1667, 0.1667, 0.2415], ["N", 0.3333, 0.5, 0.2415], ["N", 0.5, 0.8333, 0.2415], ["N", 0.5, 0.3333, 0.2415], ["N", 0.6667, 0.6667, 0.2415], ["N", 0.8333, 1.0, 0.2415], ["N", 0.6667, 0.1667, 0.2415], ["N", 0.8333, 0.5, 0.2415], ["N", 0.0, 0.8333, 0.2415], ["N", 1.0, 0.3333, 0.2415], ["H", 0.3333, 1.0, 0.2638], ["H", 0.1667, 0.1667, 0.2638], ["H", 0.3333, 0.5, 0.2638], ["H", 0.5, 0.8333, 0.2638], ["H", 0.6667, 0.6667, 0.2638], ["H", 0.6667, 0.1667, 0.2638], ["H", 0.8333, 0.5, 0.2638], ["H", 0.0, 0.8333, 0.2638], ["H", 1.0, 0.3333, 0.2638], ["O", 0.1517, 0.6913, 0.8636], ["Lu", 0.177, 0.1742, 0.9336], ["O", 0.1455, 0.404, 0.712], ["O", 0.9925, 0.4021, 0.8539], ["O", 0.5024, 0.1792, 0.704], ["O", 0.8269, 0.4766, 0.7512], ["O", 0.0771, 0.8739, 0.7842], ["O", 0.6671, 0.8395, 0.9614], ["O", 0.8112, 0.8191, 0.9055], ["O", 0.8631, 0.5603, 0.8634], ["O", 0.4652, 0.7295, 0.7662], ["O", 0.3674, 0.3237, 0.9062], ["Ti", 0.8337, 0.6766, 0.9217], ["Lu", 0.8358, 0.9878, 0.9352], ["Ti", 0.1545, 0.8629, 0.8819], ["O", 0.6403, 0.6001, 0.8621], ["O", 0.8426, 0.1934, 0.9571], ["O", 0.6345, 0.3154, 0.959], ["Lu", 0.6619, 0.3998, 0.8733], ["Lu", 0.5254, 0.9345, 0.7545], ["O", 0.4483, 0.5172, 0.8153], ["Lu", 0.9985, 0.4343, 0.7412], ["O", 0.8357, 0.6269, 0.7991], ["Ti", 0.3666, 0.1614, 0.8832], ["O", 0.5102, 0.9952, 0.9586], ["O", 0.8044, 0.3107, 0.8937], ["Lu", 0.6544, 0.8343, 0.8739], ["Ti", 0.3655, 0.1553, 0.7321], ["Lu", 0.6568, 0.6501, 0.678], ["O", 0.6437, 0.8127, 0.6568], ["Ti", 0.6561, 0.4478, 0.7433], ["O", 0.6319, 0.0166, 0.7947], ["Lu", 0.8351, 0.7165, 0.8383], ["O", 0.3498, 0.2835, 0.7067], ["O", 0.4521, 0.8028, 0.85], ["O", 0.5066, 0.2913, 0.7584], ["O", 0.202, 0.2772, 0.8274], ["O", 0.4586, 0.6678, 0.8967], ["O", 0.1939, 0.0346, 0.9021], ["Ti", 0.791, 0.016, 0.8093], ["O", 0.9134, 0.1999, 0.822], ["O", 0.1615, 0.8678, 0.6548], ["O", 0.3758, 0.1073, 0.8068], ["O", 0.0135, 0.0204, 0.9601], ["Lu", 0.6644, 0.1444, 0.6828], ["O", 0.68, 0.5012, 0.9156], ["O", 0.34, 0.1671, 0.6533], ["O", 0.8264, 0.6468, 0.6561], ["O", 0.1991, 0.9961, 0.7094], ["O", 0.9466, 0.7709, 0.7349], ["Lu", 0.8553, 0.4892, 0.6797], ["Lu", 0.3605, 0.6509, 0.8097], ["O", 0.8405, 0.6904, 0.9595], ["Lu", 0.4211, 0.4737, 0.8629], ["O", 0.3629, 0.6808, 0.6518], ["O", 0.6734, 0.254, 0.8405], ["Lu", 0.4874, 0.8083, 0.9376], ["Ti", 0.1015, 0.3634, 0.8261], ["O", 0.1526, 0.3393, 0.9591], ["O", 0.5042, 0.97, 0.6555], ["O", 0.6005, 0.9604, 0.71], ["Ti", 0.019, 0.3424, 0.9363], ["Ti", 0.4808, 0.601, 0.7445], ["O", 0.0412, 0.5868, 0.7045], ["Lu", 0.1664, 0.7885, 0.7213], ["O", 0.2629, 0.5297, 0.8533], ["Ti", 0.4871, 0.8234, 0.6798], ["O", 0.3388, 0.9939, 0.865], ["Lu", 0.3668, 0.3081, 0.799], ["Lu", 0.1872, 0.5505, 0.6775], ["O", 0.5019, 0.6571, 0.7064], ["Lu", 0.9926, 0.2133, 0.6808], ["Ti", 0.2684, 0.9492, 0.7883], ["O", 0.817, 0.1464, 0.6533], ["O", 0.352, 0.9773, 0.75], ["Ti", 0.1711, 0.2873, 0.7381], ["O", 0.3462, 0.8524, 0.8017], ["O", 0.1016, 0.5007, 0.9099], ["O", 0.3528, 0.2101, 0.9597], ["O", 0.6507, 0.4647, 0.7026], ["O", 0.4442, 0.2925, 0.8531], ["O", 0.0025, 0.1972, 0.9139], ["Ti", 1.0, 0.5356, 0.879], ["O", 0.1529, 0.8052, 0.9615], ["O", 0.6982, 0.0405, 0.8542], ["Ti", 0.1537, 0.6725, 0.9405], ["O", 0.1577, 0.4909, 0.7986], ["O", 0.1007, 0.657, 0.7603], ["O", 0.7694, 0.8688, 0.8327], ["O", 0.3012, 0.6641, 0.9612], ["O", 0.8555, 0.3007, 0.704], ["O", 0.5059, 0.4682, 0.6551], ["Ti", 0.3213, 0.6887, 0.8773], ["Ti", 0.8072, 0.231, 0.8563], ["O", 0.6568, 0.9715, 0.9107], ["O", 0.014, 0.6973, 0.9102], ["O", 0.2978, 0.7827, 0.9107], ["O", 0.0061, 0.4985, 0.651], ["O", 0.1581, 0.356, 0.6542], ["O", 0.0455, 0.2804, 0.7615], ["O", 0.3266, 0.7618, 0.7023], ["O", 0.3436, 0.4321, 0.7566], ["O", 0.226, 0.1517, 0.7594], ["O", 0.6516, 0.3137, 0.6559], ["Lu", 0.6551, 0.1619, 0.9309], ["O", 0.5083, 0.4974, 0.9605], ["Ti", 0.5113, 0.3667, 0.9392], ["Ti", 0.4834, 0.312, 0.6784], ["Ti", 0.9502, 0.6793, 0.7689], ["O", 0.5242, 0.2112, 0.9034], ["O", 0.8481, 0.9773, 0.7763], ["O", 0.0287, 0.0354, 0.6555], ["Ti", 0.1747, 0.0201, 0.6707], ["Lu", 0.004, 0.9771, 0.7511], ["O", 0.0396, 0.8587, 0.8568], ["Lu", 0.5043, 0.0228, 0.8328], ["O", 0.6408, 0.597, 0.7527], ["O", 0.0428, 0.1225, 0.7161], ["O", 0.0094, 0.4985, 0.9597]]}, "structure_after_r2scan": {"lattice_angstrom": [[9.567, 5.524, 0.0], [-9.567, 5.524, 0.0], [0.0, 0.0, 45.674]], "sites_fractional": [["Ga", 0.0016, 0.497, 0.6118], ["Ga", 0.1665, 0.8336, 0.6147], ["Ga", 0.0013, 0.0025, 0.6148], ["Ga", 0.1673, 0.3358, 0.6149], ["Ga", 0.3402, 0.669, 0.6121], ["Ga", 0.3361, 0.167, 0.6119], ["Ga", 0.4998, 0.4955, 0.6144], ["Ga", 0.6659, 0.8322, 0.616], ["Ga", 0.5009, 0.9951, 0.615], ["Ga", 0.6669, 0.3299, 0.6148], ["Ga", 0.8353, 0.6644, 0.6158], ["Ga", 0.8325, 0.1639, 0.6139], ["N", 0.1702, 0.6696, 0.6002], ["N", 0.3355, 0.9982, 0.6007], ["N", 0.1688, 0.1685, 0.6003], ["N", 0.3362, 0.4988, 0.6001], ["N", 0.5053, 0.8351, 0.5992], ["N", 0.5027, 0.3322, 0.5998], ["N", 0.6673, 0.6649, 0.6017], ["N", 0.8332, 0.996, 0.6008], ["N", 0.6648, 0.1637, 0.6005], ["N", 0.8322, 0.4976, 0.6003], ["N", 0.9995, 0.8334, 0.6011], ["N", 0.9992, 0.329, 0.5991], ["Ga", 0.1673, 0.6677, 0.5574], ["Ga", 0.334, 0.9992, 0.5576], ["Ga", 0.1664, 0.1672, 0.5575], ["Ga", 0.3336, 0.4993, 0.5574], ["Ga", 0.5016, 0.8343, 0.5571], ["Ga", 0.501, 0.3337, 0.5572], ["Ga", 0.6669, 0.6669, 0.5584], ["Ga", 0.833, 0.999, 0.5579], ["Ga", 0.6662, 0.1663, 0.5578], ["Ga", 0.8325, 0.4998, 0.5576], ["Ga", 0.9995, 0.8332, 0.558], ["Ga", 0.9999, 0.3322, 0.5571], ["N", 0.0, 0.5, 0.5434], ["N", 0.1667, 0.8333, 0.5434], ["N", 0.0, 0.0, 0.5434], ["N", 0.1667, 0.3333, 0.5434], ["N", 0.3333, 0.6667, 0.5434], ["N", 0.3333, 0.1667, 0.5434], ["N", 0.5, 0.5, 0.5434], ["N", 0.6667, 0.8333, 0.5434], ["N", 0.5, 0.0, 0.5434], ["N", 0.6667, 0.3333, 0.5434], ["N", 0.8333, 0.6667, 0.5434], ["N", 0.8333, 0.1667, 0.5434], ["Ga", 0.0, 0.5, 0.5006], ["Ga", 0.1667, 0.8333, 0.5006], ["Ga", 0.0, 0.0, 0.5006], ["Ga", 0.1667, 0.3333, 0.5006], ["Ga", 0.3333, 0.6667, 0.5006], ["Ga", 0.3333, 0.1667, 0.5006], ["Ga", 0.5, 0.5, 0.5006], ["Ga", 0.6667, 0.8333, 0.5006], ["Ga", 0.5, 0.0, 0.5006], ["Ga", 0.6667, 0.3333, 0.5006], ["Ga", 0.8333, 0.6667, 0.5006], ["Ga", 0.8333, 0.1667, 0.5006], ["N", 0.1667, 0.6667, 0.4866], ["N", 0.3333, 1.0, 0.4866], ["N", 0.1667, 0.1667, 0.4866], ["N", 0.3333, 0.5, 0.4866], ["N", 0.5, 0.8333, 0.4866], ["N", 0.5, 0.3333, 0.4866], ["N", 0.6667, 0.6667, 0.4866], ["N", 0.8333, 1.0, 0.4866], ["N", 0.6667, 0.1667, 0.4866], ["N", 0.8333, 0.5, 0.4866], ["N", 0.0, 0.8333, 0.4866], ["N", 1.0, 0.3333, 0.4866], ["Ga", 0.1667, 0.6667, 0.4437], ["Ga", 0.3333, 1.0, 0.4437], ["Ga", 0.1667, 0.1667, 0.4437], ["Ga", 0.3333, 0.5, 0.4437], ["Ga", 0.5, 0.8333, 0.4437], ["Ga", 0.5, 0.3333, 0.4437], ["Ga", 0.6667, 0.6667, 0.4437], ["Ga", 0.8333, 1.0, 0.4437], ["Ga", 0.6667, 0.1667, 0.4437], ["Ga", 0.8333, 0.5, 0.4437], ["Ga", 0.0, 0.8333, 0.4437], ["Ga", 1.0, 0.3333, 0.4437], ["N", 0.0, 0.5, 0.4297], ["N", 0.1667, 0.8333, 0.4297], ["N", 0.0, 0.0, 0.4297], ["N", 0.1667, 0.3333, 0.4297], ["N", 0.3333, 0.6667, 0.4297], ["N", 0.3333, 0.1667, 0.4297], ["N", 0.5, 0.5, 0.4297], ["N", 0.6667, 0.8333, 0.4297], ["N", 0.5, 0.0, 0.4297], ["N", 0.6667, 0.3333, 0.4297], ["N", 0.8333, 0.6667, 0.4297], ["N", 0.8333, 0.1667, 0.4297], ["Ga", 0.0, 0.5, 0.3868], ["Ga", 0.1667, 0.8333, 0.3868], ["Ga", 0.0, 0.0, 0.3868], ["Ga", 0.1667, 0.3333, 0.3868], ["Ga", 0.3333, 0.6667, 0.3868], ["Ga", 0.3333, 0.1667, 0.3868], ["Ga", 0.5, 0.5, 0.3868], ["Ga", 0.6667, 0.8333, 0.3868], ["Ga", 0.5, 0.0, 0.3868], ["Ga", 0.6667, 0.3333, 0.3868], ["Ga", 0.8333, 0.6667, 0.3868], ["Ga", 0.8333, 0.1667, 0.3868], ["N", 0.1667, 0.6667, 0.3728], ["N", 0.3333, 1.0, 0.3728], ["N", 0.1667, 0.1667, 0.3728], ["N", 0.3333, 0.5, 0.3728], ["N", 0.5, 0.8333, 0.3728], ["N", 0.5, 0.3333, 0.3728], ["N", 0.6667, 0.6667, 0.3728], ["N", 0.8333, 1.0, 0.3728], ["N", 0.6667, 0.1667, 0.3728], ["N", 0.8333, 0.5, 0.3728], ["N", 0.0, 0.8333, 0.3728], ["N", 1.0, 0.3333, 0.3728], ["H", 0.3333, 1.0, 0.3505], ["H", 0.1667, 0.1667, 0.3505], ["H", 0.3333, 0.5, 0.3505], ["H", 0.5, 0.8333, 0.3505], ["H", 0.6667, 0.6667, 0.3505], ["H", 0.6667, 0.1667, 0.3505], ["H", 0.8333, 0.5, 0.3505], ["H", 0.0, 0.8333, 0.3505], ["H", 1.0, 0.3333, 0.3505], ["Ga", 0.9983, 0.5011, 0.0005], ["Ga", 0.1645, 0.8334, 0.001], ["Ga", 0.0022, 0.0025, 0.9999], ["Ga", 0.1662, 0.3358, 0.0004], ["Ga", 0.3266, 0.6655, 0.0014], ["Ga", 0.3365, 0.1722, 0.9997], ["Ga", 0.5013, 0.5023, 0.001], ["Ga", 0.6655, 0.8337, 0.001], ["Ga", 0.4985, 0.9996, 0.9983], ["Ga", 0.6628, 0.3327, 0.9993], ["Ga", 0.8331, 0.6703, 0.9994], ["Ga", 0.8332, 0.1706, 0.9993], ["N", 0.1624, 0.6662, 0.0156], ["N", 0.3332, 0.0025, 0.013], ["N", 0.1686, 0.1703, 0.0139], ["N", 0.333, 0.5011, 0.0139], ["N", 0.4964, 0.8327, 0.0141], ["N", 0.5009, 0.3359, 0.015], ["N", 0.6674, 0.6683, 0.0145], ["N", 0.8343, 0.0042, 0.0135], ["N", 0.6657, 0.1671, 0.0133], ["N", 0.8304, 0.5008, 0.0129], ["N", 0.9989, 0.8353, 0.0142], ["N", 0.999, 0.3343, 0.0142], ["Ga", 0.166, 0.6665, 0.0575], ["Ga", 0.3339, 0.0006, 0.0562], ["Ga", 0.1672, 0.1672, 0.0566], ["Ga", 0.3334, 0.5, 0.0568], ["Ga", 0.4995, 0.8337, 0.0566], ["Ga", 0.5003, 0.3335, 0.057], ["Ga", 0.6671, 0.6669, 0.0569], ["Ga", 0.8338, 0.0011, 0.0564], ["Ga", 0.6665, 0.1666, 0.0562], ["Ga", 0.8327, 0.5001, 0.0562], ["Ga", 0.9997, 0.8335, 0.0567], ["Ga", 0.9997, 0.3332, 0.0568], ["N", 0.0, 0.5, 0.0709], ["N", 0.1667, 0.8333, 0.0709], ["N", 0.0, 0.0, 0.0709], ["N", 0.1667, 0.3333, 0.0709], ["N", 0.3333, 0.6667, 0.0709], ["N", 0.3333, 0.1667, 0.0709], ["N", 0.5, 0.5, 0.0709], ["N", 0.6667, 0.8333, 0.0709], ["N", 0.5, 0.0, 0.0709], ["N", 0.6667, 0.3333, 0.0709], ["N", 0.8333, 0.6667, 0.0709], ["N", 0.8333, 0.1667, 0.0709], ["Ga", 0.0, 0.5, 0.1137], ["Ga", 0.1667, 0.8333, 0.1137], ["Ga", 0.0, 0.0, 0.1137], ["Ga", 0.1667, 0.3333, 0.1137], ["Ga", 0.3333, 0.6667, 0.1137], ["Ga", 0.3333, 0.1667, 0.1137], ["Ga", 0.5, 0.5, 0.1137], ["Ga", 0.6667, 0.8333, 0.1137], ["Ga", 0.5, 0.0, 0.1137], ["Ga", 0.6667, 0.3333, 0.1137], ["Ga", 0.8333, 0.6667, 0.1137], ["Ga", 0.8333, 0.1667, 0.1137], ["N", 0.1667, 0.6667, 0.1277], ["N", 0.3333, 1.0, 0.1277], ["N", 0.1667, 0.1667, 0.1277], ["N", 0.3333, 0.5, 0.1277], ["N", 0.5, 0.8333, 0.1277], ["N", 0.5, 0.3333, 0.1277], ["N", 0.6667, 0.6667, 0.1277], ["N", 0.8333, 1.0, 0.1277], ["N", 0.6667, 0.1667, 0.1277], ["N", 0.8333, 0.5, 0.1277], ["N", 0.0, 0.8333, 0.1277], ["N", 1.0, 0.3333, 0.1277], ["Ga", 0.1667, 0.6667, 0.1706], ["Ga", 0.3333, 1.0, 0.1706], ["Ga", 0.1667, 0.1667, 0.1706], ["Ga", 0.3333, 0.5, 0.1706], ["Ga", 0.5, 0.8333, 0.1706], ["Ga", 0.5, 0.3333, 0.1706], ["Ga", 0.6667, 0.6667, 0.1706], ["Ga", 0.8333, 1.0, 0.1706], ["Ga", 0.6667, 0.1667, 0.1706], ["Ga", 0.8333, 0.5, 0.1706], ["Ga", 0.0, 0.8333, 0.1706], ["Ga", 1.0, 0.3333, 0.1706], ["N", 0.0, 0.5, 0.1846], ["N", 0.1667, 0.8333, 0.1846], ["N", 0.0, 0.0, 0.1846], ["N", 0.1667, 0.3333, 0.1846], ["N", 0.3333, 0.6667, 0.1846], ["N", 0.3333, 0.1667, 0.1846], ["N", 0.5, 0.5, 0.1846], ["N", 0.6667, 0.8333, 0.1846], ["N", 0.5, 0.0, 0.1846], ["N", 0.6667, 0.3333, 0.1846], ["N", 0.8333, 0.6667, 0.1846], ["N", 0.8333, 0.1667, 0.1846], ["Ga", 0.0, 0.5, 0.2275], ["Ga", 0.1667, 0.8333, 0.2275], ["Ga", 0.0, 0.0, 0.2275], ["Ga", 0.1667, 0.3333, 0.2275], ["Ga", 0.3333, 0.6667, 0.2275], ["Ga", 0.3333, 0.1667, 0.2275], ["Ga", 0.5, 0.5, 0.2275], ["Ga", 0.6667, 0.8333, 0.2275], ["Ga", 0.5, 0.0, 0.2275], ["Ga", 0.6667, 0.3333, 0.2275], ["Ga", 0.8333, 0.6667, 0.2275], ["Ga", 0.8333, 0.1667, 0.2275], ["N", 0.1667, 0.6667, 0.2415], ["N", 0.3333, 1.0, 0.2415], ["N", 0.1667, 0.1667, 0.2415], ["N", 0.3333, 0.5, 0.2415], ["N", 0.5, 0.8333, 0.2415], ["N", 0.5, 0.3333, 0.2415], ["N", 0.6667, 0.6667, 0.2415], ["N", 0.8333, 1.0, 0.2415], ["N", 0.6667, 0.1667, 0.2415], ["N", 0.8333, 0.5, 0.2415], ["N", 0.0, 0.8333, 0.2415], ["N", 1.0, 0.3333, 0.2415], ["H", 0.3333, 1.0, 0.2638], ["H", 0.1667, 0.1667, 0.2638], ["H", 0.3333, 0.5, 0.2638], ["H", 0.5, 0.8333, 0.2638], ["H", 0.6667, 0.6667, 0.2638], ["H", 0.6667, 0.1667, 0.2638], ["H", 0.8333, 0.5, 0.2638], ["H", 0.0, 0.8333, 0.2638], ["H", 1.0, 0.3333, 0.2638], ["O", 0.1499, 0.686, 0.8632], ["Lu", 0.1773, 0.1727, 0.9329], ["O", 0.1509, 0.4072, 0.7125], ["O", 0.9884, 0.3933, 0.8535], ["O", 0.5077, 0.1808, 0.7044], ["O", 0.8307, 0.4785, 0.7508], ["O", 0.0769, 0.8757, 0.7841], ["O", 0.6646, 0.8382, 0.9614], ["O", 0.8076, 0.8144, 0.9052], ["O", 0.862, 0.5543, 0.8629], ["O", 0.4644, 0.725, 0.7667], ["O", 0.3678, 0.3223, 0.9065], ["Ti", 0.8311, 0.6718, 0.9213], ["Lu", 0.8345, 0.9824, 0.9348], ["Ti", 0.152, 0.8573, 0.8821], ["O", 0.6397, 0.5944, 0.8623], ["O", 0.8414, 0.1905, 0.9572], ["O", 0.6322, 0.3102, 0.9591], ["Lu", 0.6592, 0.3949, 0.8728], ["Lu", 0.5239, 0.9278, 0.7538], ["O", 0.4448, 0.5124, 0.8163], ["Lu", 0.0036, 0.4376, 0.7419], ["O", 0.8398, 0.6235, 0.7991], ["Ti", 0.3642, 0.1547, 0.8826], ["O", 0.5093, 0.9928, 0.9584], ["O", 0.799, 0.3037, 0.8929], ["Lu", 0.6528, 0.8311, 0.8736], ["Ti", 0.3701, 0.1571, 0.7328], ["Lu", 0.6591, 0.6502, 0.6787], ["O", 0.6451, 0.8112, 0.6567], ["Ti", 0.6588, 0.4473, 0.7434], ["O", 0.6275, 0.0083, 0.7941], ["Lu", 0.8341, 0.7111, 0.8384], ["O", 0.3571, 0.2878, 0.7072], ["O", 0.4507, 0.7965, 0.8491], ["O", 0.5103, 0.2896, 0.7589], ["O", 0.1938, 0.268, 0.8259], ["O", 0.4582, 0.6656, 0.8965], ["O", 0.1932, 0.0309, 0.902], ["Ti", 0.7874, 0.0079, 0.8083], ["O", 0.907, 0.1919, 0.8211], ["O", 0.1653, 0.8718, 0.6551], ["O", 0.3765, 0.1016, 0.8069], ["O", 0.0132, 0.0194, 0.96], ["Lu", 0.6679, 0.1459, 0.6833], ["O", 0.6797, 0.4949, 0.9155], ["O", 0.3426, 0.1695, 0.6536], ["O", 0.8289, 0.6484, 0.6562], ["O", 0.204, 0.9994, 0.7095], ["O", 0.9498, 0.7731, 0.7345], ["Lu", 0.8586, 0.491, 0.6803], ["Lu", 0.355, 0.6429, 0.8095], ["O", 0.8386, 0.688, 0.9591], ["Lu", 0.4201, 0.4719, 0.8644], ["O", 0.3646, 0.6831, 0.6518], ["O", 0.6689, 0.2484, 0.8398], ["Lu", 0.485, 0.806, 0.9368], ["Ti", 0.094, 0.3542, 0.8251], ["O", 0.1517, 0.336, 0.9592], ["O", 0.5081, 0.9724, 0.6557], ["O", 0.6056, 0.9607, 0.7097], ["Ti", 0.0169, 0.3376, 0.9365], ["Ti", 0.4819, 0.5987, 0.7448], ["O", 0.0459, 0.5888, 0.7046], ["Lu", 0.1706, 0.7923, 0.7208], ["O", 0.2593, 0.5233, 0.8535], ["Ti", 0.4908, 0.8248, 0.6797], ["O", 0.3371, 0.9882, 0.865], ["Lu", 0.3684, 0.3044, 0.8006], ["Lu", 0.1906, 0.5522, 0.6778], ["O", 0.5046, 0.6573, 0.7068], ["Lu", 0.9969, 0.2163, 0.6811], ["Ti", 0.2677, 0.9444, 0.7882], ["O", 0.8204, 0.1478, 0.6535], ["O", 0.3543, 0.9766, 0.75], ["Ti", 0.1732, 0.288, 0.7386], ["O", 0.3402, 0.8443, 0.8021], ["O", 0.0964, 0.4952, 0.91], ["O", 0.3504, 0.2074, 0.9598], ["O", 0.6551, 0.4661, 0.7026], ["O", 0.4392, 0.289, 0.8527], ["O", 0.0017, 0.1934, 0.9139], ["Ti", 0.9988, 0.5296, 0.8784], ["O", 0.1502, 0.8005, 0.9615], ["O", 0.6936, 0.0346, 0.8539], ["Ti", 0.1514, 0.6682, 0.9406], ["O", 0.1507, 0.4866, 0.7984], ["O", 0.1059, 0.6622, 0.7601], ["O", 0.7678, 0.8636, 0.8323], ["O", 0.3011, 0.6627, 0.9612], ["O", 0.8593, 0.3033, 0.7042], ["O", 0.5098, 0.4694, 0.6553], ["Ti", 0.3194, 0.6843, 0.8764], ["Ti", 0.8023, 0.2247, 0.8557], ["O", 0.6563, 0.9692, 0.9104], ["O", 0.0121, 0.6933, 0.9099], ["O", 0.2938, 0.7773, 0.9102], ["O", 0.0086, 0.5, 0.6512], ["O", 0.1616, 0.3584, 0.6543], ["O", 0.0437, 0.2777, 0.7612], ["O", 0.3317, 0.763, 0.7029], ["O", 0.3456, 0.4312, 0.7573], ["O", 0.2297, 0.1538, 0.7594], ["O", 0.6553, 0.314, 0.6561], ["Lu", 0.6542, 0.1587, 0.9304], ["O", 0.5096, 0.494, 0.9607], ["Ti", 0.5101, 0.363, 0.9393], ["Ti", 0.4875, 0.3131, 0.6787], ["Ti", 0.9543, 0.6827, 0.7689], ["O", 0.5211, 0.2064, 0.9032], ["O", 0.8459, 0.9717, 0.7752], ["O", 0.0315, 0.0388, 0.6556], ["Ti", 0.1774, 0.0234, 0.671], ["Lu", 0.0077, 0.9783, 0.7509], ["O", 0.0365, 0.8534, 0.8571], ["Lu", 0.5015, 0.0152, 0.8323], ["O", 0.6427, 0.5958, 0.7531], ["O", 0.0488, 0.1242, 0.7157], ["O", 0.0098, 0.4962, 0.96]]}, "definitions": "The barrier for holes is the channel's valence edge less the insulator's, and that for electrons is the insulator's conduction edge less the channel's. By our own rule, the glass's valence edge passes over one filled level for every 20 anions, which in oxides usually puts it 0.2 to 0.7 eV under the highest, and with nitrogen can put it further. Its conduction edge passes over up to as many empty levels that are spread over fewer than ten atoms.", "run_times": ["r²SCAN and HSE06 on the channel's crystal (4 atoms): 11 s on 16 vCPUs (Intel Xeon).", "melt, quench and vibrations of the glass with PET-MAD, 6 runs (99 atoms): 844 to 4,492 s each on 4 vCPUs (AMD EPYC, Intel Xeon).", "r²SCAN relaxation of the glass in the DFT code, 6 runs (99 atoms): 146 to 550 s each on 16 vCPUs (AMD EPYC, Intel Xeon).", "levels of the glass in the DFT code, once with HSE06 and twice with dielectric-dependent PBE0, 6 runs (99 atoms): 419 to 1,345 s each on 16 vCPUs (AMD EPYC, Intel Xeon).", "melt and quench of the insulator on the channel with PET-MAD, 10 runs (287 atoms): 708 to 1,619 s each on 16 vCPUs (AMD EPYC, Intel Xeon).", "r²SCAN relaxation of the stack in the DFT code, 10 runs (377 atoms): 442 to 750 s each on 16 vCPUs (AMD EPYC, Intel Xeon)."]}